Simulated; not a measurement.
{"formula": "AgCoO2", "space_group": "P6_3/mmc", "property": "band gap under pressure", "method": {"name": "r²SCAN+U (U = 2.3 eV on Co), from cells of slightly less and more volume with the shape and atoms relaxed, at 0 K", "program": "dft", "known_error": "In our tests of r²SCAN on nine mostly stiff crystals without moments, the gap's dE/d ln V was on average 1.0 eV from the measured one and its dE/dP 7 meV per GPa, though a soft crystal's error per GPa can be many times that."}, "notes": ["The remaining notes are on the crystal's structure and ground state.", "r²SCAN+U puts Cu's and Ag's filled d levels too high, so such a compound's gap is typically 0.8 to 1.5 eV too narrow, and can close."], "caution": "Some of these results are doubtful; see the notes after them.", "values": {"gap_slope_with_pressure_meV_per_GPa": 1.1, "gap_slope_with_log_volume_eV": -0.21, "least_direct_gap_slope_with_log_volume_eV": -0.86, "hydrostatic_bulk_modulus_GPa": 185}, "structure": {"cell": {"a": 2.867, "c": 12.254}, "sites": [["Ag", "2c", "1/3", "2/3", 0.25], ["Co", "2a", 0, 0, 0], ["O", "4f", "1/3", "2/3", 0.0784]], "relaxed_in": "r²SCAN+U (U = 2.3 eV on Co)", "starting_structure": "a calculated one from the Materials Project"}, "ground_state": {"method": "r²SCAN+U", "program": "dft", "energy_above_hull_meV_per_atom": 0, "band_gap_eV": 1.74, "magnetic_order": "none"}, "notes_on_the_results": {"notes": ["With 2% less and more volume (steps of 0.02 in ln V), and the shape and atoms relaxed, the pressure changes by +3.87 and −3.53 GPa, which is a bulk modulus of 185 GPa. Each 1% of volume changes a by 0.39% and c by 0.23%.", "The r²SCAN+U gap changes by +4 meV when squeezed and by −4 meV when stretched, so dE/d ln V is −0.21 eV and dE/dP is 1.1 meV per GPa.", "The least direct gap changes by +17 meV when squeezed and by −17 meV when stretched, so its dE/d ln V is −0.86 eV and its dE/dP is 4.6 meV per GPa.", "A slope of under 1 eV in the volume is within the method's error, so even its sign is unsure."]}, "run_times": {"this_property": ["r²SCAN+U relaxation in a fixed cell, 5 runs (8 atoms, 507 k-points): from 10 s (1 step) to 31 s (3 steps) on 4 vCPUs (Intel Xeon), summing to 1.8 min.", "r²SCAN+U single point with band energies, 3 runs (8 atoms, 507 k-points, bands at 51 k-points): 10 s each on 4 vCPUs (Intel Xeon), summing to 30 s.", "Together these used 9.1 vCPU-minutes."]}}